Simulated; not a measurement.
{"formula": "SrGeTeO6", "space_group": "P312", "property": "point defect", "of": {"defect": "N on O's site"}, "method": {"name": "DD-RSH-CAM supercell at one k-point, with the atoms held where r²SCAN left them after a search in PBEsol, and corrected for its size", "program": "VASP 6.6.1, with our DFT code for the band gap and the permittivities, and pydefect 0.10.1 for the correction", "known_error": "Four deep acceptors' levels were 0.4 to 1.2 eV deeper than measured."}, "notes": ["Charges from +3 to −1 were calculated, in a supercell of 72 atoms whose images lie 10.2 Å apart. There, at one mean-value k-point, away from Γ, VASP relaxed 17 defect structures with PBEsol, and then, with r²SCAN, the best at each charge that the defect held. A relaxation stops, often at its first step in the second functional, once it is predicted to gain under 4 meV more in the first or 8 meV in the second, and that gain is counted. One that runs out of steps may have up to 50 meV left. The size correction (after Kumagai and Oba) uses a static permittivity of 6.9 to 10.1 by axis.", "The remaining notes are on the crystal's structure and ground state.", "The gap in r²SCAN is typically 20 to 30% too narrow, by our tests."], "caution": "Some of these results are doubtful; see the notes after them.", "structure": {"cell": {"a": 5.079, "c": 5.442}, "sites": [["Sr", "1a", 0, 0, 0], ["Ge", "1d", "1/3", "2/3", 0.5], ["Te", "1f", "2/3", "1/3", 0.5], ["O", "6l", 0.004, 0.3823, 0.6977]], "relaxed_in": "r²SCAN", "starting_structure": "a measured one from the Crystallography Open Database"}, "values": {"host_band_gap_eV": 7.18, "stable_charges": null, "transition_levels": [{"charges": "+3/+2", "above_valence_band_eV": 1.77, "below_conduction_band_eV": 5.41}, {"charges": "+2/0", "above_valence_band_eV": null, "below_conduction_band_eV": null}, {"charges": "0/-1", "above_valence_band_eV": 4.75, "below_conduction_band_eV": 2.43}]}, "ground_state": {"method": "r²SCAN", "program": "our DFT code", "energy_above_hull_meV_per_atom": 0, "magnetic_order": "none"}, "notes_on_the_results": {"notes": ["VASP then ran DD-RSH-CAM on five of the defect's structures and on the perfect cell, with the atoms held. Those are the states that were stable in r²SCAN or might become so, and the hybrid hasn't tested any other charge. The valence-band top is the perfect cell's highest level, moved by r²SCAN's step from its k-point to the true top, and the gap of 7.2 eV is DD-RSH-CAM's by our DFT code. These values leave out spin–orbit coupling, which hardly changes the ground state's gap. DD-RSH-CAM's share of exact exchange falls from 100% at short range to 31% at long range, which is the inverse of the crystal's electronic permittivity, and is half way between at 0.3 Å.", "The study in r²SCAN has these doubts. The closed shell at a charge of +1 came out unstable beside a stable open one, from whose structure it wasn't started. So a lower form or spin of it may have been missed, and its energy and levels aren't settled. The hybrid ran only on its structures, so a level beside a charge of +1 isn't settled here either.", "As the Fermi level rises through the gap, the defect's charge seems to go from +3 to +2, then 0, then −1. (+3/+2) lies 1.77 eV above the valence-band top and 5.41 eV below the conduction-band bottom. (+2/0) isn't settled, and came out 2.66 eV above the valence-band top and 4.52 eV below the conduction-band bottom. It takes more than one electron at once (negative U), and there the charge +1 lies 0.41 eV higher. (0/−1) lies 4.75 eV above the valence-band top and 2.43 eV below the conduction-band bottom.", "Counting from the valence-band top, the study from r²SCAN's energies, in HSE06's gap of 5.1 eV, has (+3/+2) at 0.49 eV; (+2/0) at 1.37 eV; (0/−1) at 3.14 eV. That puts (+3/+2) 4.64 eV, (+2/0) 3.76 eV and (0/−1) 1.99 eV below HSE06's conduction-band bottom. Not all of that study's levels are settled.", "At a charge of −1, it has 1 Ge at 1.87 Å, 1 Te at 1.91 Å and 1 Sr at 2.48 Å, where O had 1 Ge at 1.90 Å, 1 Te at 1.93 Å and 1 Sr at 2.54 Å. At a charge of 0, with one unpaired electron and 83% of the atoms' spin on one N, it has 1 Ge at 1.94 Å, 1 Te at 2.01 Å and 1 Sr at 2.59 Å, where O had 1 Ge at 1.90 Å, 1 Te at 1.93 Å and 1 Sr at 2.54 Å. At a charge of +2, with one unpaired electron and 65% of the atoms' spin on one O and one N, it has 1 O at 1.22 Å and 1 Ge at 2.04 Å, where O had 1 Ge at 1.90 Å, 1 Te at 1.93 Å and 1 Sr at 2.54 Å (of which 1 Sr is now 5.02 Å away and 1 Te is now 2.24 Å away), and lies 2.4 Å off the site, and one O atom has moved 1.2 Å away from the defect's site. At a charge of +3, it has 1 O at 1.19 Å and 1 Ge at 2.04 Å, where O had 1 Ge at 1.90 Å, 1 Te at 1.93 Å and 1 Sr at 2.54 Å (of which 1 Sr is now 4.70 Å away and 1 Te is now 2.21 Å away), and lies 2.2 Å off the site, and one O atom has moved 1.0 Å away from the defect's site.", "At a charge of +2, DD-RSH-CAM leaves a force of 1.4 eV/Å, net of any in the perfect cell, on an atom, so that state might gain up to some tenths of an eV by relaxing.", "No charge more positive than +3 was calculated, though it may reach one, so a level may be missing. At a charge of +2 and +3 it has moved so far that it is really an interstitial beside a vacancy. Only the nearest neighbours are listed, so longer bonds may be left out.", "In the study in r²SCAN, the last hole at a charge of +3 is bound hardly more deeply, if at all, than one that traps itself in the perfect crystal, which gains 0.89 eV with its self-interaction avoided. So it may belong or pass to the host, and that charge may not be stable. In our tests on nine oxides of Zn, Cd or main-group metals, DD-RSH-CAM's gap was always wider than the measured one, by 0.7 eV on average. So this gap may be too wide, and levels may lie nearer one edge or both than is given."]}, "run_times": {"this_property": ["Our DFT code, r²SCAN DFPT permittivity and Born charges with their ground state (9 atoms, 81 k-points, further k-points of its own for the field's response): 16 s on 4 vCPUs (AMD EPYC).", "Our DFT code, RPA@r²SCAN dielectric matrix at one q-point with its ground state (9 atoms, 2×2×2 k-mesh, 1,091 empty bands, 150 eV screening cutoff): 17 s on 16 vCPUs (AMD EPYC).", "Our DFT code, DD-RSH-CAM single point (9 atoms, 4×4×4 k-mesh): 19 s on 16 vCPUs (AMD EPYC).", "Our DFT code, DD-RSH-CAM's screened stand-in single point with band energies (9 atoms, 4×4×4 k-mesh, bands at 1 k-point): 30 s on 16 vCPUs (AMD EPYC).", "Our DFT code, r²SCAN single point (9 atoms, 81 k-points): 11 s on 4 vCPUs (AMD EPYC).", "Our DFT code, HSE06 single point with band energies (9 atoms, 4×4×4 k-mesh, bands at 1 k-point): 19 s on 16 vCPUs (AMD EPYC).", "Our DFT code, r²SCAN single point with band energies (9 atoms, 6×6×6 k-mesh, bands at 4 k-points): 11 s on 4 vCPUs (AMD EPYC).", "Our DFT code, r²SCAN DFPT Γ-point phonons, permittivity and Born charges with their ground state (9 atoms, 81 k-points, further k-points of its own for the field's response): 14 s on 16 vCPUs (AMD EPYC).", "pydefect, finite-size charge corrections, 22 runs: 1 to 4 s each on 4 vCPUs, summing to 53 s.", "Its runs, timed or not, include those on the perfect crystal, and the semilocal search for the defect's structures."]}}